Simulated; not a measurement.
{"formula": "La2BiNiO6", "space_group": "P2_1/c", "property": "Bader charges", "method": {"name": "r²SCAN+U (U = 2.4 eV on Ni), with Bader's analysis of the density", "program": "our DFT code", "known_error": "In our tests on over 100 crystals, our DFT code's and VASP's mean charges of an element differed by 0.01 e in the median, and by about 0.3 e at most, in perchlorates, where our DFT code's match a calculation with all the electrons."}, "notes": ["A Bader charge is not an oxidation state: in a salt it's usually smaller, and in an alloy it also counts how the atoms share the space.", "Our own script averages the atoms' charges, and gives any maximum of the density on a bond between two like atoms of a non-metal or metalloid to those atoms.", "Electrons between the atoms, as in an electride, count as an atom's unless the density has a maximum there.", "The values leave out spin–orbit coupling.", "The remaining notes are on the crystal's structure and ground state.", "r²SCAN+U can choose the wrong magnetic order, or give one to a crystal that really has none."], "caution": "The crystal's structure or ground state is in some doubt; see the notes after the results.", "structure": {"cell": {"a": 5.712, "b": 5.952, "c": 9.93, "beta": 124.21}, "sites": [["La", "4e", 0.2681, 0.0572, 0.7509], ["Bi", "2a", 0, 0, 0], ["Ni", "2d", 0.5, 0, 0.5], ["O", "4e", 0.1491, 0.0422, 0.2607], ["O", "4e", 0.2635, 0.6916, 0.0576], ["O", "4e", 0.3724, 0.2067, 0.0591]], "relaxed_in": "r²SCAN+U (U = 2.4 eV on Ni)", "starting_structure": "a calculated one from the Alexandria database"}, "values": {"mean_charges_e": {"La": 2.15, "Bi": 2.08, "Ni": 1.33, "O": -1.29}, "mean_basin_volumes_Å3": {"La": 18.2, "Bi": 14.7, "Ni": 8.9, "O": 13.3}}, "ground_state": {"method": "r²SCAN+U", "program": "our DFT code", "energy_above_hull_meV_per_atom": 100, "magnetic_order": "ferromagnetic"}, "notes_on_the_results": {"notes": ["The remaining notes are on the crystal's structure and ground state.", "The crystal comes out as a metal with its U, which suits insulators: a U favours moments, and an order of charges or orbitals that would open a gap can be missed."]}, "run_times": {"this_property": ["Our DFT code, r²SCAN+U single point with Bader charges (20 atoms, 336 k-points, spin-polarised): 1.8 min on 16 vCPUs (AMD EPYC)."]}}